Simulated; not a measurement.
{"formula": "RbK2PdF6", "space_group": "P2_1/c", "property": "band gap", "method": {"name": "HSE06, without phonons or spin–orbit coupling", "program": "dft", "known_error": "In our one test on a magnet of a 4d or 5d metal HSE06's gap was about 2 eV wider than the measured one, and in 44 magnetic insulators of 3d metals it missed by 0.7 eV on average."}, "notes": ["The least direct gap is taken within one spin.", "Excitations within a partly filled d shell can absorb light far below this gap.", "Coordinates of k are in the reciprocal axes of the conventional cell.", "The remaining notes are on the crystal's structure and ground state.", "r²SCAN can choose the wrong magnetic order, or give one to a crystal that really has none."], "caution": "The crystal's structure or ground state is in some doubt; see the notes after the results.", "structure": {"cell": {"a": 6.254, "b": 6.344, "c": 10.679, "beta": 121.3}, "sites": [["Rb", "2a", 0, 0, 0], ["K", "4e", 0.2754, 0.0572, 0.7588], ["Pd", "2d", 0.5, 0, 0.5], ["F", "4e", 0.1591, 0.0558, 0.2879], ["F", "4e", 0.321, 0.6766, 0.0664], ["F", "4e", 0.4142, 0.246, 0.073]], "relaxed_in": "r²SCAN", "starting_structure": "a calculated one from the Alexandria database"}, "values": {"band_gap_eV": 2.81, "gap_type": "indirect", "valence_top_at": "zone-boundary point k = (0.5, 0, 0)", "conduction_bottom_at": "zone-boundary point k = (0.5, 0.5, −0.5)", "least_direct_gap_eV": 2.85, "least_direct_gap_at": "zone-boundary point k = (0.5, 0.5, 0)", "sizes_of_the_largest_moments_within_atomic_spheres_μB": {"Pd": 0.61, "F": 0.12}}, "ground_state": {"method": "r²SCAN", "program": "dft", "energy_above_hull_meV_per_atom": 31, "band_gap_eV": 1.05, "magnetic_order": "ferromagnetic", "kind_of_order_is_decided_in_this_method": false}, "notes_on_the_results": {"notes": ["Both edges belong to the majority spin.", "The remaining notes are on the crystal's structure and ground state.", "The magnetic order is undecided, since the lowest states are too close to rank with confidence."]}, "run_times": {"this_property": ["HSE06 single point with band energies (20 atoms, 24 k-points, bands at 4 k-points, spin-polarised): 64 s on 16 vCPUs (Intel Xeon)."]}}